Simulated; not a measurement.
{"formula": "AgZnAl2", "space_group": "P2/m", "property": "optical response and colour of a metal", "method": {"name": "r²SCAN", "program": "dft", "known_error": "In our tests on 21 metals, its reflectance near 633 nm missed the measured one by 4 percentage points in the median, but by 19 to 28 in copper, TiN and AuAl₂, and in an earlier test by 38 in VN."}, "notes": ["The spectrum is that of independent particles, without local fields or spin–orbit coupling. The free electrons' damping isn't calculated, but taken as 0.1 eV. The transitions between bands are smeared by 0.1 eV, and their lifetimes, which would smooth peaks and dips, are left out.", "A reflectance is a flat surface's at normal incidence, and the colour is that of its mirror reflection in daylight. They and ε are means over polarisations. The film is free-standing and has that mean ε, and the sunlight is AM1.5G. The sphere is far smaller than the wavelength, and a value for a range is a mean over photon energy. The dip is the lowest clear local minimum from 390 to 750 nm, and its place is only rough.", "r²SCAN puts the filled d bands of Ag too high, so any transitions from them begin too low, in a true metal by some tenths of an eV.", "The lowest plasmon is taken as the first energy at which ε₁ rises through zero with an ε₂ under 2, or under 5 if that zero is sharp. The strongest peak of energy loss can lie far higher. Over 8 eV ε₁ often grazes zero, so the plasmon can be many eV wide, and another zero could have counted. Its energy hasn't been tested against measurement."], "caution": "The crystal's structure or ground state is in some doubt; see the notes after the results.", "structure": {"cell": {"a": 4.659, "b": 2.949, "c": 4.984, "beta": 111.37}, "sites": [["Ag", "1a", 0, 0, 0], ["Zn", "1f", 0, 0.5, 0.5], ["Al", "1e", 0.5, 0.5, 0], ["Al", "1g", 0.5, 0, 0.5]], "relaxed_in": "r²SCAN", "starting_structure": "a calculated one from the Alexandria database"}, "values": {"unscreened_plasma_energy_of_free_electrons_eV": 8.85, "least_unscreened_plasma_energy_over_polarisations_eV": 7.38, "polarisation_of_plasmon_and_onset": "in the direction in which the crystal conducts best", "lowest_plasmon_eV": 14.18, "interband_onset_eV": null, "reflectance_percent": {"450 nm": 76, "550 nm": 74, "633 nm": 80, "650 nm": 80}, "permittivity_at_633_nm": {"ε1": -23, "ε2": 21}, "dip_in_reflectance": {"wavelength_nm": 520, "reflectance_percent": 72}, "interband_ε2": {"0.5 eV": 72, "0.75 eV": 65, "1 eV": 44, "1.25 eV": 34, "1.5 eV": 28, "2 eV": 20, "3 eV": 12, "5 eV": 2.6}, "plasmonic_quality_−ε1/ε2_at_633_nm": 1.1, "colour_CIELAB": {"L*": 89, "a*": 4, "b*": 0, "C*": 4}, "sunlight_absorbed_by_an_opaque_piece_percent": 19, "daylight_through_a_10_nm_film_percent": 17, "width_of_hyperbolic_range_eV": 0.0, "absorption_of_a_small_sphere_in_water_um2_per_um3": {"400 to 700 nm": 8.3, "700 to 1350 nm": 1.8}, "mean_interband_ε2_from_800_to_2500_nm": 47}, "ground_state": {"method": "r²SCAN", "program": "dft", "energy_above_hull_meV_per_atom": 44, "magnetic_order": "none"}, "notes_on_the_results": {"notes": ["The free electrons' plasma energy is 8.85 eV (9.6 at 5° from c, 9.4 along b and 7.4 nearly perpendicular to the bc plane). The plasmon is given for light polarised in the direction in which the crystal conducts best. With the transitions between bands, the lowest plasmon lies at 14.18 eV, where that polarisation's ε₁ rises through zero and ε₂, with the free electrons' part, is 0.67.", "For light polarised in the direction in which the crystal conducts best, the ε₂ of the transitions between bands is already over 1 at 0.3 eV, the lowest energy that is looked at, so no onset is given. A clear window, in which it stays under 1 just above the plasmon, is looked for only where the plasmon lies under 5 eV.", "At 633 nm, by axis, ε is −29 + 16i along b, −26 + 13i at 6° from c and −15 + 34i nearly perpendicular to the bc plane. Depending on the polarisation, the reflectance runs from 70 to 85%, a contrast of 14 points by the unrounded values.", "The absorption of a small sphere of it in water has no strong, clear peak between 0.5 and 5 eV, but rises to 97 μm² per μm³ by 5 eV. The sphere's plasmon needs ε₁ near −3.5 and a small ε₂.", "The remaining notes are on the crystal's structure and ground state.", "Another structure of this formula, one from Alexandria in space group R-3m, lies 14 meV per atom below the crystal."]}, "run_times": {"this_property": ["r²SCAN single point with independent-particle optics (4 atoms, 896 k-points, 448-point k-mesh for the optics, 40 bands, k·p interpolation between the k-points): 32 s on 4 vCPUs (AMD EPYC)."]}}